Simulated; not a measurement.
{"formula": "Y6Bi2As3Te", "space_group": "C2/m", "property": "optical response and colour of a metal", "method": {"name": "r²SCAN+rVV10", "program": "dft", "known_error": "In our tests on 21 metals, its reflectance near 633 nm missed the measured one by 4 percentage points in the median, but by 19 to 28 in copper, TiN and AuAl₂, and in an earlier test by 38 in VN."}, "notes": ["The spectrum is that of independent particles, without local fields or spin–orbit coupling. The free electrons' damping isn't calculated, but taken as 0.1 eV. The transitions between bands are smeared by 0.1 eV, and their lifetimes, which would smooth peaks and dips, are left out.", "A reflectance is a flat surface's at normal incidence, and the colour is that of its mirror reflection in daylight. They and ε are means over polarisations. The film is free-standing and has that mean ε, and the sunlight is AM1.5G. The sphere is far smaller than the wavelength, and a value for a range is a mean over photon energy.", "The lowest plasmon is taken as the first energy at which ε₁ rises through zero with an ε₂ under 2, or under 5 if that zero is sharp. The strongest peak of energy loss can lie far higher."], "values": {"unscreened_plasma_energy_of_free_electrons_eV": 3.04, "least_unscreened_plasma_energy_over_polarisations_eV": 2.82, "polarisation_of_plasmon_and_onset": "in the direction in which the crystal conducts best", "lowest_plasmon_eV": 0.77, "interband_onset_eV": 0.75, "width_of_clear_window_above_plasmon_eV": 0.0, "reflectance_percent": {"450 nm": 37, "550 nm": 34, "633 nm": 35, "650 nm": 35}, "permittivity_at_633_nm": {"ε1": 9.2, "ε2": 9.3}, "interband_ε2": {"0.5 eV": 1.1, "0.75 eV": 0.84, "1 eV": 3.0, "1.25 eV": 6.4, "1.5 eV": 8.4, "2 eV": 9.2, "3 eV": 11, "5 eV": 9.8}, "colour_CIELAB": {"L*": 66, "a*": 2, "b*": -2, "C*": 3}, "sunlight_absorbed_by_an_opaque_piece_percent": 64, "daylight_through_a_10_nm_film_percent": 41, "width_of_hyperbolic_range_eV": 0.0, "absorption_of_a_small_sphere_in_water_um2_per_um3": {"400 to 700 nm": 10, "700 to 1350 nm": 4.5}, "mean_interband_ε2_from_800_to_2500_nm": 3.9}, "structure": {"cell": {"a": 18.622, "b": 4.232, "c": 8.561, "beta": 104.1}, "sites": [["Y", "4i", 0.1619, 0, 0.0956], ["Y", "4i", 0.1728, 0, 0.5716], ["Y", "4i", 0.495, 0, 0.7663], ["Bi", "4i", 0.334, 0, 0.1681], ["As", "2a", 0, 0, 0], ["As", "4i", 0.3344, 0, 0.666], ["Te", "2c", 0, 0, 0.5]], "relaxed_in": "r²SCAN+rVV10", "starting_structure": "a calculated one from the Alexandria database"}, "ground_state": {"method": "r²SCAN+rVV10", "program": "dft", "energy_above_hull_meV_per_atom": 20, "magnetic_order": "none"}, "notes_on_the_results": {"notes": ["The free electrons' plasma energy is 3.04 eV (3.2 along b, 3.1 at 44° from c and 2.8 at 29° from a). The plasmon is given for light polarised in the direction in which the crystal conducts best. With the transitions between bands, the lowest plasmon lies at 0.77 eV, where that polarisation's ε₁ rises through zero and ε₂, with the free electrons' part, is 3.4. With such a loss a zero counts only if its width is under a fifth of its energy, and this one's width is 0.12 eV, which depends on the assumed damping.", "Up to 8 eV, the mean ε₂ of the transitions between bands has a local peak of 12 at 3.2 eV. For light polarised in the direction in which the crystal conducts best, the ε₂ of the transitions between bands first reaches 1 at 0.75 eV. It is over 1 at the plasmon, so no clear window, in which it would stay under 1, opens there.", "At 633 nm, depending on the polarisation, the reflectance runs from 33 to 40%, a contrast of 7 points.", "Between 0.5 and 5 eV, a small sphere of it in water absorbs with its most prominent peak at 0.72 eV, where its cross-section for each volume is 20 μm² per μm³ and ε is −3.2 + 3.5i for the polarisation that absorbs most. By 5 eV that cross-section has risen further, to 44. The sphere's plasmon needs ε₁ near −3.5 and a small ε₂.", "From 5.27 eV to 5.35 eV, ε₁ is negative for one polarisation and positive for another. But to count as hyperbolic it has to be larger in size than ε₂ in both, and no such range is 0.05 eV wide. Within that stretch it comes nearest at 5.32 eV, where ε is −0.13 + 9.6i at 15° from c and 0.15 + 9.6i along b."]}, "run_times": {"this_property": ["r²SCAN+rVV10 single point with independent-particle optics (12 atoms, 200 k-points, 100-point k-mesh for the optics, 200 bands, k·p interpolation between the k-points): 49 s on 16 vCPUs (AMD EPYC)."]}}